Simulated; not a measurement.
{"subject": "Diffusion of one Al adatom on monolayer WS₂", "series": ["Adatoms on monolayer WS₂, in which the adatom changes", "Al adatoms on free-standing monolayers, in which the monolayer changes"], "substrate": "The cell has W₁₆S₃₂ and one adatom, in 12.68 × 12.68 Å at 60°, and is 18.6 Å high. The sheet is free-standing, with no atom held, and its unstrained r²SCAN+rVV10 lattice constant is 3.170 Å. The clean slab was relaxed in each semilocal method, also from one random shake, which found nothing lower by over 0.02 eV.", "method": {"r²SCAN+rVV10": "Plane-wave PAW in the DFT code, with a cutoff of 450 eV (the middle of a smooth one), 2 × 2 k-points centred on Γ, Gaussian smearing of 0.01 eV extrapolated to zero, and a dipole correction. Spin is collinear, with a free moment. Each site and saddle is converged to 0.03 eV/Å on DFT's own forces, and each saddle's DFT curvature along its path is negative or nearly zero, unless a doubt says otherwise. Forces had an SCF tolerance of 1e-6 eV an atom, which is looser than the default. Each energy had the default, and the program's search for lower electronic states.", "rev-vdW-DF2": "Converged in the same way at its own lattice constant (+0.1%), with a cutoff of 420 eV. Its points began at r²SCAN+rVV10's, and it had no search of its own for other sites or paths.", "PBEsol": "Converged in the same way at its own lattice constant (-0.8%), with a cutoff of 420 eV. Its points began at r²SCAN+rVV10's, and it had no search of its own for other sites or paths.", "HSE06+D3(BJ)": "Single points on r²SCAN+rVV10's structures, at 420 eV, with the search for lower electronic states. D3 has its published weights, under which its coefficients can jump along a path, so the barriers are HSE06's without it. Only each route's highest saddle was repeated.", "search": "The learned potential PET-MAD-S v1.6.0, corrected to this case's 21 r²SCAN+rVV10 points, proposed the structures. From 6 unlike places it found 1 site and traced 2 paths between sites. Exchange with the surface's atoms isn't covered. Every energy here is DFT's, but which sites a saddle joins, and the stability of each point in other directions, rest on that corrected potential.", "left_out": "The energies have no zero-point or thermal part, and no spin–orbit coupling. The cell is neutral, and the surface has no defects but those named."}, "known_errors": ["Against 87 measured barriers on flat faces, mostly of metals, r²SCAN+rVV10's median error is 26% (0.08 eV), more often too high than too low, which misses our mark of 20%. Between cases that share an adatom or a substrate and differ by over 0.1 eV, it has the right order in 169 of 186 pairs, with a mean error of 47% of the mean difference. The measurements have errors too, and those of different laboratories sometimes differ severalfold. Only 9 of them aren't on metals (Ge(001), Si(001), TiO2(110), graphene), and there the median error is 31% (0.09 eV), or 26% in PBEsol.", "Against 26 measured adsorption energies of metal atoms, nearly all on metals, r²SCAN+rVV10's median error is 26% (0.53 eV; always guessing the measured median gives 15%), and it binds too strongly in 21. That misses our mark of 10%.", "A harder search from other starts, begun on another potential, was made for 10 random cases of this sort. It changed 1 of 8 barriers by over 0.03 eV (+0.03 eV), and 1 more had a value in only one of the searches. Rearranged structures are only met by chance, and it met one over 0.1 eV below the usual search's lowest in none of those cases. In one its lowest site was 0.4 eV (15%) higher.", "In 5 random cases on sheets, a wider cell changed barriers by a mean of 0.01 eV (2% of their mean size) and at most 0.02 eV, and adsorption energies by a mean of 0.03 eV (1% of their mean size) and at most 0.08 eV. In 1 case the larger cell gave no barrier."], "meanings": "An adsorption energy is from the clean slab and the free atom, and is negative where the atom binds. A barrier for hopping is the highest saddle on the lowest route that was found from the adatom's lowest site to a copy of it, less that site's energy. A structure counts as rearranged, and not as a site, if an atom of the slab has left its place, or if the adatom lies over 2 Å below where it would touch the slab from above (by covalent radii).", "doubts": ["Some of these results are doubtful; see the notes after them."], "energies_eV": {"barrier for hopping, in the easiest direction": {"r²SCAN+rVV10": 0.163, "rev-vdW-DF2": 0.158, "PBEsol": 0.212, "HSE06": 0.126}, "adsorption energy": {"r²SCAN+rVV10": -1.095, "rev-vdW-DF2": -1.18, "PBEsol": -1.321, "HSE06+D3(BJ)": -1.197}}, "agreement_between_methods": ["The barrier for hopping spans 0.086 eV among these 4 methods, or 52% of their mean size.", "The adsorption energy spans 0.226 eV among these 4 methods, or 19% of their mean size.", "They agree on the sign of each energy that more than one of them gives."], "rates_per_second": {"about": "At 25, 100, 250 and 400 °C, for crossing one copy of that saddle from the site that its barrier counts from, by transition-state theory with no tunnelling or recrossing. Every method takes r²SCAN+rVV10's prefactors, which treat the adatom alone, on a held slab, as a quantum harmonic oscillator. The prefactors haven't been checked against measurements, and an error of 0.1 eV in a barrier changes a rate 49-fold at 25 °C and 5.6-fold at 400 °C.", "hopping, in the easiest direction": {"prefactor": "3.6e12, 3.6e12, 3.6e12, 3.6e12 (from vibrations of 1.9, 3.0 and 5.6 THz at the site, and 1.8 and 4.9 THz across the saddle)", "note": "The barrier is under 3 kT from 250 °C in HSE06, and from 400 °C in r²SCAN+rVV10 and rev-vdW-DF2. The motion is then no longer by separate hops, and the rate is only a scale.", "r²SCAN+rVV10": "6.4e9, 2.3e10, 9.7e10, 2.2e11", "rev-vdW-DF2": "7.8e9, 2.7e10, 1.1e11, 2.4e11", "PBEsol": "9.5e8, 5.0e9, 3.3e10, 9.3e10", "HSE06": "2.7e10, 7.2e10, 2.2e11, 4.1e11", "fastest_over_slowest": "28, 15, 6.7, 4.4"}}, "routes_in_r²SCAN+rVV10": {"barrier for hopping, in the easiest direction": "Routes of this height span the whole plane. On the corrected potential one of them has 2 moves, of 0.6 and 2.6 Å, and advances by (3.2, 0.0) Å."}, "sites_and_saddles_in_r²SCAN+rVV10": {"lowest site": {"place": "0.3 Å from the site above W", "nearest_neighbours_A": "1 S at 2.53, 1 S at 2.54, 1 S at 2.89, 1 W at 3.47", "height_over_the_clean_slab's_outermost_atom_A": 1.91, "most_displaced_atom_of_the_slab": "W, by 0.04 Å", "adatom's_Bader_charge_e": 0.85, "adatom's_Hirshfeld_moment_muB": 0.16, "cell's_moment_muB": 1.0, "highest_filled_and_lowest_empty_level_at_the_sampled_k_points_from_the_vacuum_eV": {"r²SCAN+rVV10": [-3.79, -3.62], "HSE06+D3(BJ)": [-3.74, -3.35]}, "atoms_around_the_adatom_A": "Al 0.00 0.00 0.00; S 1.30 1.08 -1.88; S -0.30 -1.68 -1.88; S -1.90 1.09 -1.88; W -0.31 0.17 -3.45; S 2.87 -1.67 -1.87"}, "saddle of the hop": {"energy_over_the_lowest_site_eV": 0.163, "place": "0.2 Å from a hexagon's centre", "nearest_neighbours_A": "1 S at 2.61, 1 S at 2.81, 1 S at 2.82", "height_over_the_clean_slab's_outermost_atom_A": 2.09, "most_displaced_atom_of_the_slab": "S, by 0.04 Å", "adatom's_Bader_charge_e": 0.74, "adatom's_Hirshfeld_moment_muB": 0.26, "cell's_moment_muB": 1.0, "highest_filled_and_lowest_empty_level_at_the_sampled_k_points_from_the_vacuum_eV": {"r²SCAN+rVV10": [-3.8, -3.61], "HSE06+D3(BJ)": [-3.76, -3.35]}, "adatom's_rough_share_of_the_motion_along_the_path": 0.9, "atoms_around_the_adatom_A": "Al 0.00 0.00 0.00; S 1.37 -0.78 -2.08; S -1.75 -0.78 -2.06; S -0.19 1.92 -2.06; W -0.21 -1.71 -3.65; W 1.39 1.05 -3.65; S -0.19 -3.55 -2.09; S 2.98 1.96 -2.09; W -1.77 1.03 -3.65"}}, "clean_surface": {"band_edges_on_a_Γ_centred_3x3_mesh_from_the_vacuum_eV": {"r²SCAN+rVV10": [-5.95, -3.98], "HSE06+D3(BJ)": [-6.12, -3.79]}, "the_same_at_the_k_points_of_the_adatom's_runs,_which_can_miss_the_edges": {"r²SCAN+rVV10": [-5.98, -3.7], "HSE06+D3(BJ)": [-6.19, -3.47]}}, "free_atom": {"moment_muB": {"r²SCAN+rVV10": 1.0, "rev-vdW-DF2": 1.0, "PBEsol": 1.0, "HSE06+D3(BJ)": 1.0}}, "notes_on_the_results": {"doubts": ["For the lowest site, the program warned in HSE06+D3(BJ) that D3's coefficients switch near this geometry, which affects the adsorption energy.", "For the lowest site, the program warned in HSE06+D3(BJ) that it couldn't confirm the electronic state as the lowest."]}, "run_times": ["r²SCAN+rVV10 scan of a sheet's lattice constant in the DFT code (3 atoms): 13 s on 8 vCPUs (AMD EPYC).", "r²SCAN+rVV10 relaxation of a clean slab (48 atoms): 66 s on 16 vCPUs (AMD EPYC).", "search for sites and paths on the learned potential PET-MAD-S v1.6.0 (49 atoms): 62 s on 8 vCPUs (AMD EPYC).", "r²SCAN+rVV10 single points that steer the search in the DFT code, 5 runs (49 atoms): 52 to 760 s each on 16 vCPUs (AMD EPYC, AMD EPYC 9755, Intel Xeon, Intel Xeon 6975P-C).", "search for sites and paths on the learned potential PET-MAD-S v1.6.0, corrected to the DFT points so far, 3 runs (49 atoms): 120 to 166 s each on 8 vCPUs (AMD EPYC, Intel Xeon).", "r²SCAN+rVV10 points that settle a minimum, and its search for lower states, in the DFT code (49 atoms): 326 s on 16 vCPUs (AMD EPYC).", "r²SCAN+rVV10 points that settle a saddle, and its search for lower states, in the DFT code (49 atoms): 604 s on 16 vCPUs (AMD EPYC).", "r²SCAN+rVV10 single point of a clean slab, with the search for lower states, in the DFT code (48 atoms): 67 s on 16 vCPUs (AMD EPYC).", "r²SCAN+rVV10 states of a free atom in the DFT code (1 atoms): 222 s on 8 vCPUs (AMD EPYC).", "r²SCAN+rVV10 single point of a clean slab, for its band edges, in the DFT code (48 atoms): 16 s on 32 vCPUs (Intel Xeon).", "r²SCAN+rVV10 single points for the adatom's vibrations in the DFT code, 2 runs (49 atoms): 165 to 304 s each on 16 vCPUs (AMD EPYC, Intel Xeon).", "rev-vdW-DF2 scan of a sheet's lattice constant in the DFT code (3 atoms): 23 s on 8 vCPUs (AMD EPYC).", "rev-vdW-DF2 relaxation of a clean slab, 2 runs (48 atoms): 11 to 73 s each on 16 vCPUs (AMD EPYC, Intel Xeon 6975P-C).", "rev-vdW-DF2 single point of a clean slab, with the search for lower states, in the DFT code (48 atoms): 62 s on 16 vCPUs (Intel Xeon).", "rev-vdW-DF2 states of a free atom in the DFT code (1 atoms): 147 s on 8 vCPUs (AMD EPYC).", "rev-vdW-DF2 points that settle a minimum, and its search for lower states, in the DFT code (49 atoms): 315 s on 16 vCPUs (AMD EPYC).", "rev-vdW-DF2 points that settle a saddle, and its search for lower states, in the DFT code (49 atoms): 707 s on 16 vCPUs (Intel Xeon).", "PBEsol scan of a sheet's lattice constant in the DFT code (3 atoms): 12 s on 8 vCPUs (AMD EPYC).", "PBEsol relaxation of a clean slab, 2 runs (48 atoms): 9 to 92 s each on 16 vCPUs (AMD EPYC, Intel Xeon).", "PBEsol single point of a clean slab, with the search for lower states, in the DFT code (48 atoms): 34 s on 16 vCPUs (AMD EPYC).", "PBEsol states of a free atom in the DFT code (1 atoms): 65 s on 8 vCPUs (AMD EPYC).", "PBEsol points that settle a minimum, and its search for lower states, in the DFT code (49 atoms): 169 s on 16 vCPUs (AMD EPYC).", "PBEsol points that settle a saddle, and its search for lower states, in the DFT code (49 atoms): 802 s on 16 vCPUs (AMD EPYC).", "HSE06+D3(BJ) single point of a clean slab, with the search for lower states, in the DFT code (48 atoms): 701 s on 32 vCPUs (AMD EPYC 9755).", "HSE06+D3(BJ) states of a free atom in the DFT code (1 atoms): 56 s on 8 vCPUs (AMD EPYC).", "HSE06+D3(BJ) single point of a clean slab, for its band edges, in the DFT code (48 atoms): 32 s on 32 vCPUs (Intel Xeon).", "HSE06+D3(BJ) single points, with the search for lower states, in the DFT code (49 atoms): 77 s on one H100."]}